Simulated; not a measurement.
{"formula": "Hf2Fe", "space_group": "I4/mcm", "property": "magnetocrystalline anisotropy and orbital moments", "method": {"name": "r²SCAN with spin–orbit coupling, in the projected form, by second variation, summed by tetrahedra", "program": "dft", "known_error": "On 20 ferromagnetic metals in our tests, given their measured structures and orders, it had the measured easy direction for 16 and the anisotropy constant within a factor of two for 10, but another order can reverse its sign. r²SCAN has no unique form for spins that can tilt. On 60 random magnets with small cells, in the DFT code but with smearing, older PAW data and coarser k-meshes, the spin–orbit part in its multicollinear form, which we trust less, differed from the projected form's by a median of 21%, and had the other sign for 6. In the projected form, second variation came within 10% of self-consistent runs for 56 of the 58 of those that had both."}, "notes": ["With so heavy an element, second variation can be a third off a self-consistent result.", "The anisotropy is for 0 K, and includes the dipolar energy. We haven't tested the orbital moments against measurements.", "The remaining notes are on the crystal's structure and ground state.", "r²SCAN puts the magnetic metals Cr, Fe and Co too low in energy beside many of their compounds, so one that has been made can seem unstable, most of all where that element is among its competing phases.", "r²SCAN can give a metal moments that are too large, or that the real one lacks, and can choose the wrong order."], "caution": "The crystal's structure or ground state is in some doubt; see the notes after the results.", "values": {"anisotropy_constant_MJ_per_m3": -1.2, "anisotropy_energy_meV_per_magnetic_atom": -0.41, "easy_plane_at_right_angles_to": "c", "direction_is_clear_of_the_k_point_error": true, "orbital_moments_μB": {"spins along c": {"Fe": 0.025}, "spins along a": {"Fe": 0.02}}}, "structure": {"cell": {"a": 6.187, "c": 5.675}, "sites": [["Hf", "8h", 0.1783, 0.6783, 0], ["Fe", "4a", 0, 0, 0.25]], "relaxed_in": "r²SCAN", "starting_structure": "a calculated one from the Alexandria database"}, "ground_state": {"method": "r²SCAN", "program": "dft", "energy_above_hull_meV_per_atom": 125, "magnetic_order": "antiferromagnetic", "kind_of_order_is_decided_in_this_method": false}, "notes_on_the_results": {"notes": ["In the calculated order, spins are opposed in all of the Fe–Fe pairs at 2.84 Å. The real crystal's pattern can be another.", "Spin–orbit coupling is added to the collinear state by second variation. In r²SCAN the spin moments within atomic spheres are Fe ±1.13 μB.", "The spins lie in the plane at right angles to c. Along c they cost 0.41 meV per magnetic atom more, so K = −1.20 MJ/m³, to within about 0.32 from the k-points and how they are summed.", "In meV per magnetic atom, the energy along a less that along c is made of −0.395 from spin–orbit coupling in second variation with smearing, −0.008 from removing the smearing and −0.004 from the dipolar fields between the atoms (without a sample's shape). Half the change in each element's spin–orbit energy is Hf −0.380, Fe +0.008. That splits what two elements cause together equally between them, and would add up to the first part if second order were exact.", "Orbital moments are means over a site's atoms, projected on orthogonalised (Löwdin) atomic orbitals, in second variation, and positive where parallel to the atom's spin.", "The dipolar part is summed over the spin density of the run without spin–orbit coupling. It leaves out each atom's field on itself, taking an atom to be all the points that lie nearest to it.", "In its projected form, r²SCAN sees the spin density only along the direction that is being tested, so a tilt of the spins away from that direction has no exchange field.", "The finest k-mesh has 9,261 points. The directions' energies are summed on it by tetrahedra, which have no smearing but converge more slowly with the k-mesh. The density, the spin and orbital moments and the elements' shares have a Gaussian smearing of 0.1 eV. The PAW data and the cutoff, of 561 eV, are the defaults of the DFT code.", "The remaining notes are on the crystal's structure and ground state.", "Another structure of this formula, a measured one (COD 1525330) in space group Fd-3m, lies 44 meV per atom below the crystal.", "The magnetic order is undecided, since the lowest states are too close to rank with confidence."]}, "run_times": {"this_property": ["r²SCAN single point (6 atoms, 7×7×7 k-mesh, spin-polarised): 36 s on 4 vCPUs (Intel Xeon).", "NumPy and SciPy, dipolar sum over the spin density: 4 s on 4 vCPUs (Intel Xeon).", "r²SCAN single point with force-theorem magnetic anisotropy, continued from the converged state, 2 runs (6 atoms, 7×7×7 k-mesh, spin-polarised): 4.9 min (14×14×14 k-mesh for the non-self-consistent bands) and 12 min (21×21×21 k-mesh for the non-self-consistent bands) on 4 vCPUs (Intel Xeon).", "Together these used 70 vCPU-minutes."]}}